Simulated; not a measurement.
{"formula": "NbSe2", "space_group": "P-6m2", "property": "one free layer's structure and bands, and the energy to peel it off the crystal", "of": {"layer": "kind 3 of 3"}, "method": {"name": "r²SCAN+rVV10", "program": "dft", "known_error": "Layers with moments or a Hubbard U are all but untested against measurement, and in our tests of r²SCAN+rVV10 on others its exfoliation energies lay within the wide scatter of measurements for three crystals and 35% under the one measurement for a fourth, and of gapless layers only graphene has been compared, whose work function it put 0.3 eV too low."}, "notes": ["Those differ slightly, which adds to the error of any difference between the runs, and can by itself fail a check.", "The layer's values leave out spin–orbit coupling.", "The free layer keeps the order of spins that it has within the crystal, and no other was tried.", "r²SCAN can give a metal moments that the real one lacks, so the layer's may be false, and so may the bands that it has with them.", "The crystal has layers of more than one kind, which stay unlike when they are free, so the energies and the spacing are their means.", "The shortest contact between the crystal's layers is Se–Se.", "The layer was relaxed with about 14 Å of vacuum between its images, keeping its symmetry, and wasn't tested for distortions or unstable vibrations. Its cell is converged to about 0.3% by its stress, with any steps made between relaxations in fixed cells.", "The space group and the ground state are the bulk crystal's, as are the sizes of the errors in the later notes, though their warnings about the method hold for the layer too.", "The remaining notes are on the crystal's structure and ground state.", "r²SCAN+rVV10 can give a metal moments that are too large, or that the real one lacks, and can choose the wrong order."], "caution": "Some of these results are doubtful; see the notes after them.", "values": {"exfoliation_energy_meV_per_Å2": 23.7, "exfoliation_energy_meV_per_atom": 83, "exfoliation_energy_from_a_better_stacking_meV_per_Å2": 24.2, "layer_band_gap_eV": 0.0, "layer_states_at_fermi_level_per_eV_per_atom": 0.47, "layer_work_function_eV": 5.1, "layer_magnetic_order": "ferromagnetic", "layer_net_moment_μB_per_formula_unit": 0.43, "layer_thickness_between_outermost_nuclei_Å": 3.29, "layer_strain_when_freed_percent": 0.4, "layer_spacing_in_the_crystal_Å": 6.36, "shortest_contact_between_layers_Å": 3.6}, "structure": {"free_layer": {"layer_group_in_its_standard_setting": "p-3m1", "cell": {"a": 3.495, "b": 3.495, "gamma": 120.0}, "columns": ["element", "x", "y", "height_Å", "moment_within_its_sphere_μB"], "atoms": [["Nb", 0.0, 0.0, 0.0, -0.3], ["Se", 0.6667, 0.3333, -1.645, 0.01], ["Se", 0.3333, 0.6667, 1.645, 0.01]], "relaxed_in": "r²SCAN+rVV10"}, "bulk_crystal": {"cell": {"a": 3.481, "c": 25.451}, "sites": [["Nb", "1a", 0, 0, 0], ["Nb", "1d", "1/3", "2/3", 0.5], ["Nb", "2g", 0, 0, 0.2474], ["Se", "2g", 0, 0, 0.4346], ["Se", "2h", "1/3", "2/3", 0.1827], ["Se", "2i", "2/3", "1/3", 0.0653], ["Se", "2i", "2/3", "1/3", 0.3123]], "relaxed_in": "r²SCAN+rVV10", "starting_structure": "a calculated one from the Materials Project"}}, "ground_state": {"method": "r²SCAN+rVV10", "program": "dft", "energy_above_hull_meV_per_atom": 24, "magnetic_order": "ferromagnetic", "kind_of_order_is_decided_in_this_method": false}, "notes_on_the_results": {"notes": ["By an estimate from runs of rigid layers, the crystal would gain 0.5 meV/Å² by sliding its layers to another stacking.", "The remaining notes are on the crystal's structure and ground state.", "The crystal lies 24 meV per atom above another structure of this formula, a measured one (COD 1539310) in space group P6_3/mmc.", "The magnetic order is undecided, since the lowest states are too close to rank with confidence."]}, "run_times": {"this_property": ["r²SCAN+rVV10 single point, 9 runs (12 atoms, 768 k-points, spin-polarised): 48 s to 3.0 min each on 16 vCPUs, summing to 15 min.", "r²SCAN+rVV10 single point, 6 runs (3 atoms, 256 k-points, spin-polarised, cell with vacuum): 11 to 16 s each on 4 vCPUs (AMD EPYC), summing to 80 s.", "r²SCAN+rVV10 relaxation in a fixed cell, 6 runs (3 atoms, 256 k-points, spin-polarised, cell with vacuum, 4 steps): 17 to 19 s each on 4 vCPUs (AMD EPYC), summing to 1.8 min.", "r²SCAN+rVV10 relaxation in a fixed cell, 3 runs (3 atoms, 256 k-points, spin-polarised, cell with vacuum): from 5 s (4 steps) to 8 s (3 steps) on 16 vCPUs (AMD EPYC), summing to 20 s.", "r²SCAN+rVV10 single point with band energies, 3 runs (3 atoms, 256 k-points, spin-polarised, cell with vacuum): from 10 s to 21 s (both of those: bands at 138 k-points) on 16 vCPUs, summing to 41 s.", "r²SCAN+rVV10 single point with band energies, 2 runs (3 atoms, 256 k-points, bands at 51 k-points, spin-polarised, cell with vacuum): 19 to 23 s each on 4 vCPUs (AMD EPYC).", "HSE06 single point with band energies, 2 runs (3 atoms, 72 k-points, bands at 5 k-points, spin-polarised, cell with vacuum): 36 to 48 s each on 16 vCPUs (AMD EPYC).", "PBEsol+U single point, 6 runs (25 k-points, spin-polarised): from 5 s (3 atoms, cell with vacuum) to 23 s (12 atoms) on 4 vCPUs (AMD EPYC), summing to 74 s.", "HSE06 single point, 2 runs (3 atoms, 72 k-points, spin-polarised, cell with vacuum): 20 to 29 s each on 16 vCPUs (AMD EPYC).", "HSE06 single point with band energies (12 atoms, 128 k-points, bands at 5 k-points, spin-polarised): 6.6 min on 16 vCPUs (AMD EPYC).", "HSE06 single point with band energies (12 atoms, 128 k-points, bands at 5 k-points, spin-polarised): 6.0 min on 32 vCPUs (AMD EPYC).", "PBEsol+U search for the lowest filling of the orbitals (12 atoms, 25 k-points, spin-polarised, light settings): 43 s on 4 vCPUs (AMD EPYC).", "Together these used 10 vCPU-hours."]}}